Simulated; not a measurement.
{"formula": "Cu2MoO4", "space_group": "Fddd", "property": "spin–orbit splittings at the band edges", "method": {"name": "r²SCAN with spin–orbit coupling", "program": "dft", "known_error": "In our tests on 11 semiconductors with no atom heavier than tellurium, r²SCAN's split-off energies were typically 5% under the measured ones (in Carrier and Wei, arXiv:cond-mat/0403409), while its gaps are usually too narrow, and its spin splittings have had only one test against measurement (Sakano et al., arXiv:1205.3005)."}, "notes": ["The bands, and so the gap, were made self-consistent with spin–orbit coupling, with no atom moved.", "The crystal has an inversion, which with time reversal keeps every level twofold, so no band's spins are split.", "Coordinates of k are in the reciprocal axes of the conventional cell.", "The remaining notes are on the crystal's structure and ground state.", "r²SCAN binds monovalent Cu in oxides too weakly against divalent Cu and the metal, by about 0.1 eV for each Cu atom in our test against measurement. So it makes Cu₂O unstable against CuO and Cu, though the real one is stable.", "r²SCAN puts Cu's and Ag's filled d levels too high, so such a compound's gap is typically 0.8 to 1.5 eV too narrow, and can close."], "caution": "The crystal's structure or ground state is in some doubt; see the notes after the results.", "values": {"r²SCAN_gap_without_the_coupling_eV": 0.97, "r²SCAN_gap_with_the_coupling_eV": 0.94, "valence_top_at": "near k = (0.44, 0.44, 1)", "conduction_bottom_at": "Γ", "valence_spin_splitting_meV": 0, "valence_spin_splitting_coefficient_α_eV_Å": 0, "conduction_spin_splitting_meV": 0, "conduction_spin_splitting_coefficient_α_eV_Å": 0}, "structure": {"origin_choice": 2, "cell": {"a": 4.8, "b": 10.889, "c": 16.942}, "sites": [["Cu", "16g", 0.125, 0.125, 0.4915], ["Mo", "8a", 0.125, 0.125, 0.125], ["O", "32h", 0.093, 0.2829, 0.4374]], "relaxed_in": "r²SCAN", "starting_structure": "a calculated one from the Open Quantum Materials Database"}, "ground_state": {"method": "r²SCAN", "program": "dft", "energy_above_hull_meV_per_atom": 94, "magnetic_order": "none"}, "notes_on_the_results": {"notes": ["Without the coupling, neither edge is a threefold level that lies clear of the other bands, so no split-off energy is given.", "The remaining notes are on the crystal's structure and ground state.", "The crystal's relaxation moved far from the starting structure."]}, "run_times": {"this_property": ["r²SCAN+SOC single point with band energies (14 atoms, 81 k-points, with a search for the band edges): 3.8 min on 16 vCPUs (AMD EPYC)."]}}